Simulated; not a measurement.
{"formula": "B6As", "space_group": "R-3m", "property": "large polarons", "method": {"name": "r²SCAN, by Fröhlich's model and Feynman's solution of it, from the band masses, the Born charges and the vibrations at Γ", "program": "dft", "known_error": "In our tests on six simple semiconductors and halides, the electrons' coupling lay within 20% of the value that follows from measurements in five (listed by Devreese, arXiv:cond-mat/0004497) and was half of it in CuCl (whose measured phonon we took from memory), and holes, edges of d or f bands and compounds of Pb, Bi or Po weren't tested."}, "notes": ["Spin–orbit coupling is left out. Where the edge is made of the p, d or f levels of As, it can change a mass severalfold, and the other values change with the mass.", "Masses are in electron masses, at the polar phonons' energy from each band edge, and α is the Fröhlich coupling. The model leaves out short-range forces, which can trap a carrier whatever its α.", "Here k is in the reciprocal vectors of the cell that is given.", "The remaining notes are on the crystal's structure and ground state.", "The gap in r²SCAN is typically 20 to 30% too narrow, by our tests."], "structure": {"cell": {"a": 6.132, "c": 11.896}, "sites": [["B", "18h", 0.1033, 0.8967, 0.3816], ["B", "18h", 0.1503, 0.8497, 0.5279], ["As", "6c", 0, 0, 0.1004]], "relaxed_in": "r²SCAN", "starting_structure": "a calculated one from the Materials Project"}, "values": {"electron_frohlich_coupling": 0.062, "electron_polaron_binding_meV": 3.0, "electron_polaron_mass_m_e": 0.34, "hole_frohlich_coupling": 0.078, "hole_polaron_binding_meV": 3.8, "hole_polaron_mass_m_e": 0.6, "mean_longitudinal_polar_phonon_meV": 48}, "ground_state": {"method": "r²SCAN", "program": "dft", "energy_above_hull_meV_per_atom": 0, "magnetic_order": "none"}, "notes_on_the_results": {"notes": ["ε∞ is 7.40 and ε₀ is 7.75, and 1/ε∞ − 1/ε₀, as a mean over directions, is 0.00596. The longitudinal polar modes that screen most lie between 30 and 122 meV. One mean stands for them only roughly.", "Electrons, at the zone-boundary point k = (0.5, 0, 0.5): the conductivity mass is 0.34, and α uses ⟨√m⟩² = 0.40. Summed over the polar modes, α is 0.06, and with a mean phonon of 49 meV the length √(ħ/2mω) is 14.1 Å. The polaron is bound by 3.0 meV, and its mass is 0.34. With the band's anisotropy, the coupling is taken to add to the polaron's mass as α = 0.08 would in a round band. By direction and band, the masses run from about 0.17 to 0.92 or more, so one mass stands for them only roughly. Another valley at the zone-boundary point k = (0, 0, 1.5), 0.09 eV further from the gap, is left out.", "Holes, at the zone-boundary point k = (0, 0, 1.5): the conductivity mass is 0.60, and α uses ⟨√m⟩² = 0.61. Summed over the polar modes, α is 0.08, and with a mean phonon of 48 meV the length √(ħ/2mω) is 11.4 Å. The polaron is bound by 3.8 meV, and its mass is 0.60. With the band's anisotropy, the coupling is taken to add to the polaron's mass as α = 0.09 would in a round band. Another valley at a point near k = (0.2, 0, 0.17), 0.07 eV further from the gap, is left out."]}, "run_times": {"this_property": ["r²SCAN DFPT Γ-point phonons, permittivity and Born charges with their ground state (14 atoms, 5×5×5 k-mesh, 5×5×5 k-mesh for the density and further k-points of its own for the field's response): 18 s on 16 vCPUs (AMD EPYC).", "r²SCAN single point with band energies, 7 runs (14 atoms, 80 k-points): from 4 s (bands at 12 k-points) to 11 s (bands at 98 k-points) on 4 vCPUs (AMD EPYC), summing to 46 s.", "Together these used 7.9 vCPU-minutes."]}}